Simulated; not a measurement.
{"formula": "Sr5V3O12F", "space_group": "P6_3/m", "property": "dielectric response", "method": {"name": "r²SCAN perturbation theory, at 0 K", "program": "dft", "known_error": "In our tests against measurements, in r²SCAN, electronic permittivities under 5, in transition metals' compounds, were typically 10% off (4 crystals), and static ones under 20 were 4% off (85, mostly measured at room temperature)."}, "notes": ["The indices and the reflectance, at normal incidence, hold well below the gap and above the vibrations, and the polarisability is by Clausius and Mossotti's relation. A single permittivity is a mean over directions, and the single index and the reflectance follow from the mean electronic permittivity. The principal indices are listed lowest first, and the birefringence is their spread.", "Tensors have x along a and y in the plane of a and b, and a Born tensor is that of the atom at its site's listed position, with a row for each direction of the field. An element's sites are numbered in the structure's order.", "The listed frequencies are harmonic, at Γ and transverse, with each degenerate set given once. Stability away from Γ wasn't calculated.", "The remaining notes are on the crystal's structure and ground state.", "In our tests on thirteen oxides of pentavalent V, the gap in r²SCAN was from 13% narrower than the measured one to 30% wider, and more often wider."], "structure": {"cell": {"a": 10.008, "c": 7.43}, "sites": [["Sr", "4f", "1/3", "2/3", 0.0011], ["Sr", "6h", 0.0097, 0.2494, 0.25], ["V", "6h", 0.3991, 0.3678, 0.25], ["O", "6h", 0.1656, 0.6825, 0.25], ["O", "6h", 0.5297, 0.1268, 0.25], ["O", "12i", 0.0918, 0.3411, 0.5675], ["F", "2a", 0, 0, 0.25]], "relaxed_in": "r²SCAN", "starting_structure": "a calculated one from the Materials Project"}, "values": {"static_permittivity": 9.84, "electronic_permittivity": 3.21, "ionic_permittivity": 6.63, "refractive_index": 1.79, "principal_refractive_indices": [1.782, 1.794, 1.794], "birefringence": 0.012, "reflectance_below_the_gap": 0.08, "electronic_polarisability_Å3_per_formula_unit": 32.6, "static_permittivity_tensor": [[10.6, 0, 0], [0, 10.6, 0], [0, 0, 8.32]], "electronic_permittivity_tensor": [[3.22, 0, 0], [0, 3.22, 0], [0, 0, 3.18]], "born_charges_e": [{"site": "Sr1", "mean": 2.56, "tensor": [[2.5, -0.22, 0], [0.22, 2.5, 0], [0, 0, 2.69]]}, {"site": "Sr2", "mean": 2.63, "tensor": [[2.8, 0.22, 0], [0.03, 2.51, 0], [0, 0, 2.57]]}, {"site": "V", "mean": 3.27, "tensor": [[3.58, -0.37, 0], [-0.43, 3.12, 0], [0, 0, 3.1]]}, {"site": "O1", "mean": -1.96, "tensor": [[-3.15, -0.87, 0], [-0.91, -1.49, 0], [0, 0, -1.25]]}, {"site": "O2", "mean": -1.74, "tensor": [[-2.49, 0.78, 0], [0.79, -1.71, 0], [0, 0, -1.02]]}, {"site": "O3", "mean": -1.73, "tensor": [[-1.63, 0.2, 0.65], [0.23, -1.08, -0.46], [0.73, -0.56, -2.48]]}, {"site": "F", "mean": -1.35, "tensor": [[-1.67, 0.08, 0], [-0.08, -1.67, 0], [0, 0, -0.71]]}], "infrared_active_frequencies_cm-1": [70, 76, 119, 120, 143, 148, 187, 190, 217, 251, 279, 355, 361, 387, 397, 404, 804, 822, 859, 884], "permittivity_that_each_adds": [0.85, 0.36, 0.1, 0.0, 0.73, 1.91, 0.39, 0.88, 0.18, 0.04, 0.3, 0.0, 0.05, 0.0, 0.04, 0.07, 0.45, 0.23, 0.01, 0.03], "other_optical_frequencies_cm-1": [32, 65, 69, 83, 89, 92, 103, 107, 114, 116, 128, 128, 129, 138, 140, 145, 157, 161, 164, 166, 172, 176, 178, 179, 182, 197, 198, 201, 203, 203, 209, 239, 240, 248, 272, 340, 343, 346, 347, 359, 365, 365, 390, 390, 399, 400, 405, 426, 431, 433, 813, 822, 827, 834, 834, 845, 853, 863, 872, 873, 876, 907], "highest_polar_longitudinal_frequency_cm-1": 916}, "measured": ["Measured: refractive index 1.8416 (at 589 nm, least principal value)."], "ground_state": {"method": "r²SCAN", "program": "dft", "energy_above_hull_meV_per_atom": 0, "magnetic_order": "none"}, "notes_on_the_results": {"notes": ["Of the 6.63 that the ions add to the mean permittivity, 1.91 comes from the vibration at 148 cm⁻¹ (kinetic energy 64% Sr, 25% O and 12% V), 0.88 from that at 190 cm⁻¹ (43% Sr, 31% O and 26% V) and 0.85 from that at 70 cm⁻¹ (61% Sr and 25% O). The polar vibrations' mean frequency, weighted by what each adds and taken over inverse squares, is 127 cm⁻¹.", "The lowest optical vibration's kinetic energy is 48% Sr and 44% O, and the highest one's 67% O and 33% V.", "The structure's symmetry forbids piezoelectricity."]}, "run_times": {"this_property": ["r²SCAN DFPT Γ-point phonons, permittivity and Born charges with their ground state (42 atoms, 3×3×3 k-mesh, further k-points of its own for the field's response): 3.0 min on 16 vCPUs (AMD EPYC)."]}}